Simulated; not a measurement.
{"formula": "MgGa2Br2Cl6", "space_group": "P-3", "property": "refractive index and optical absorption", "method": {"name": "r²SCAN+rVV10 by independent particles, moved to HSE06's gap, without excitons, local fields, phonons or spin–orbit coupling", "program": "dft", "known_error": "In our tests on 54 crystals with direct gaps over 1.2 eV, it missed the refractive index measured below the gap by 3% on average, while Abbe numbers were about a quarter too high, and absorption near the edge was often only half the measured."}, "notes": ["Local fields would lower the index and the absorption most for light polarised perpendicular to its layers. In our tests on four layered semiconductors, that index less the one within the layers was 0.2 to 0.6 too high, so a large birefringence may be half the real one, and a small one many times too small or of the wrong sign.", "The onsets rest on HSE06's gap, which is too narrow in such halides, and leave out excitons, which lower a real edge and so take back part of that error. In our tests on five, that gap lay from 1.5 eV under the measured edge of absorption to 0.3 above it.", "The remaining notes are on the crystal's structure and ground state.", "The gap of a halide in r²SCAN+rVV10 is typically 25 to 35% too narrow, by our tests."], "values": {"refractive_index_at_long_wavelengths": 1.67, "electronic_permittivity": 2.77, "refractive_index_at_589_nm": 1.69, "refractive_index_at_589_nm_by_polarisation": {"across c": 1.67, "along c": 1.73}, "birefringence_at_long_wavelengths": 0.051, "birefringence_at_589_nm": 0.057, "abbe_number": 37, "onset_of_direct_absorption_at_1_per_μm_eV": 4.89, "onset_above_band_gap_eV": 0.3, "onset_of_direct_absorption_at_10_per_μm_eV": 6.08, "direct_absorption_at_589_nm_per_μm": 0, "efficiency_of_an_ideal_solar_cell_0.5_μm_thick_by_direct_absorption_percent": 0.0}, "structure": {"cell": {"a": 6.152, "c": 10.577}, "sites": [["Mg", "1a", 0, 0, 0], ["Ga", "2d", "1/3", "2/3", 0.2155], ["Br", "2d", "1/3", "2/3", 0.428], ["Cl", "6g", -0.0034, 0.3295, 0.1387]], "relaxed_in": "r²SCAN+rVV10", "starting_structure": "a calculated one from the Alexandria database"}, "ground_state": {"method": "r²SCAN+rVV10", "program": "dft", "energy_above_hull_meV_per_atom": 39, "magnetic_order": "none"}, "notes_on_the_results": {"notes": ["Every transition is moved up by 0.76 eV, which makes the least direct gap 4.77 eV, as in HSE06. The band gap in HSE06 is 4.59 eV, and without phonons nothing is absorbed between the two.", "The transition across r²SCAN+rVV10's least direct gap, at Γ, is weak: its Kane energy 2|p|²/m is 0.48 eV, as a mean over polarisations (0.72 across c and 0.00 along c). That is summed over the 2 transitions within about 0.03 eV of the lowest. The first transition at that point whose mean Kane energy is 1 eV or more lies 1.11 eV higher.", "Some polarisation reaches 1 per μm at 4.82 eV, and at 5.15 eV all of them do, a spread of 0.33 eV. By axis, it is first reached at 4.82 eV across c and 5.15 eV along c.", "Up to 12 eV, the mean ε₂, smoothed by 0.1 eV, has 7 peaks, of which the lowest in energy and the most prominent are 0.38 at 5.3 eV, 2.5 at 7.1 eV, 3.1 at 8.2 eV and 3.9 at 9.9 eV."]}, "run_times": {"this_property": ["HSE06 single point with band energies (11 atoms, 18 k-points, bands at 4 k-points): 28 s on 16 vCPUs (Intel Xeon).", "r²SCAN+rVV10 single point with independent-particle optics (11 atoms, 75 k-points, 107 bands, k·p interpolation between the k-points): 66 s on 4 vCPUs (Intel Xeon).", "r²SCAN+rVV10 single point with independent-particle optics (11 atoms, 75 k-points, 1 k-point for the optics, 30 empty bands): 34 s on 4 vCPUs (Intel Xeon).", "Together these used 14 vCPU-minutes."]}}